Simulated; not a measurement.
{"formula": "K3Tl2PaSe6", "space_group": "C2/m", "property": "plasma frequency and Fermi velocity", "method": {"name": "r²SCAN+rVV10", "program": "The DFT code and BoltzTraP2 26.3.1", "known_error": "In our tests on 28 metals, its plasma frequencies missed the measured ones by 13% in the median and were mostly too high, most of all in the magnets Fe and FeSn, at 1.7 and 2.6 times the measured."}, "notes": ["BoltzTraP2 interpolated the bands from 3588 irreducible k-points. The sums over the Fermi surface are at 300 K, without spin–orbit coupling. The plasma frequency is Drude's, unscreened. All electrons are taken to have one mean free path λ, which isn't calculated. Correlations that make electrons heavier are left out.", "In reality an actinide's 5f bands are much changed by spin–orbit coupling and by correlation, which are left out, so these figures are only a rough guide wherever those bands reach the Fermi level.", "The remaining notes are on the crystal's structure and ground state.", "Few compounds of Pa have been made, so a missing competing phase is likelier than usual."], "caution": "Some of these results are doubtful; see the notes after them.", "values": {"plasma_frequency_eV": 1.3, "rms_fermi_velocity_1e5_m_per_s": 2.93, "resistivity_times_mean_free_path_1e-16_ohm_m2": 89.1, "lowest_plasma_frequency_eV": 0.17, "highest_plasma_frequency_eV": 1.67, "resistivity_times_mean_free_path_along_best_axis_1e-16_ohm_m2": 55.6, "resistivity_times_mean_free_path_along_worst_axis_1e-16_ohm_m2": null}, "structure": {"cell": {"a": 7.436, "b": 12.853, "c": 7.92, "beta": 108.08}, "sites": [["K", "2a", 0, 0, 0], ["K", "4g", 0, 0.3232, 0], ["Tl", "4h", 0, 0.1645, 0.5], ["Pa", "2d", 0, 0.5, 0.5], ["Se", "4i", 0.2665, 0, 0.7164], ["Se", "8j", 0.2245, 0.3458, 0.712]], "relaxed_in": "r²SCAN+rVV10", "starting_structure": "a calculated one from the Alexandria database"}, "ground_state": {"method": "r²SCAN+rVV10", "program": "dft", "energy_above_hull_meV_per_atom": 50, "magnetic_order": "none"}, "notes_on_the_results": {"notes": ["The plasma frequency is 1.67 eV along a, 1.50 along b and 0.17 normal to the ab plane, with a root mean square of 1.30. On their own k-mesh, these sums have 0.23 states per eV and atom at the Fermi level.", "The resistivity times λ is 55.6 × 10⁻¹⁶ Ω m² along a, 64.8 along b and 3900 normal to the ab plane, with a harmonic mean of 89.1. A product of over 999 isn't given as a value, since it is only rough, and the k-mesh's noise can make it far too low.", "A plasma frequency under 0.2 eV may be mostly the k-mesh's noise.", "In this method it has few carriers, whose number rests on a slight overlap of the bands, so these figures are only rough."]}, "run_times": {"this_property": ["r²SCAN+rVV10 single point with band energies, 10 runs (12 atoms, 135 k-points): from 10 s (bands at 63 k-points) to 2.0 min (bands at 1,794 k-points) on 16 vCPUs, summing to 10 min.", "BoltzTraP2, band interpolation and Boltzmann transport, 4 runs (12 atoms, 2 bands): from 3 s (63 irreducible k-points) to 5 s (1,161 irreducible k-points) on 4 vCPUs (AMD EPYC), summing to 14 s.", "BoltzTraP2, band interpolation and Boltzmann transport (12 atoms, 2 bands, 3,588 irreducible k-points): 30 s on 32 vCPUs (AMD EPYC).", "Together these used 3.0 vCPU-hours."]}}